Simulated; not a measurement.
{"formula": "GaCrCl2F", "space_group": "P4/mmm", "property": "magnetic ground state among collinear orders", "method": {"name": "r²SCAN+U (U = 1 eV on Cr)", "program": "dft", "known_error": "On oxides and halides with a U in our tests, it told rightly whether a magnet has a net moment or is an antiferromagnet in 158 of 184, missed measured ordered moments by 0.3 μB on average, and gave an order to 10 of 11 that really have none. Its competing phases and elements may have used any of our builds. Put on one zero, their energies agreed within 0.13 meV per atom in nine of ten, but about one magnetic run in fifty ended in another state."}, "notes": ["The moments are spins alone, and a site's is that within a sphere whose radius is about 0.4 of its atom's shortest bond.", "In our tests on five chlorides and bromides, the gap in r²SCAN with a U was up to 1.5 eV too narrow. We have tested no fluoride, whose gap may be several eV too narrow."], "caution": "Some of these results are doubtful; see the notes after them.", "values": {"magnetic_order": "antiferromagnetic", "kind_of_order_is_decided_in_this_method": false, "net_moment_μB_per_formula_unit": 0.0, "site_moments_μB": {"Cr": [3.04, -3.04]}, "list_of_orders": [{"order": "the ground state's order (spins opposed in all of the Cr–Cr pairs at 3.90 Å and half at 5.13 Å)", "energy_meV_per_magnetic_atom": -18.9}, {"order": "spins opposed in all of the Cr–Cr pairs at 3.90 Å and none at 5.13 Å", "energy_meV_per_magnetic_atom": -18.1}, {"order": "spins opposed in all of the Cr–Cr pairs at 3.90 Å and all at 5.13 Å", "energy_meV_per_magnetic_atom": -8.8}, {"order": "parallel spins", "energy_meV_per_magnetic_atom": 0}]}, "structure": {"cell": {"a": 5.131, "c": 3.884}, "sites": [["Ga", "1a", 0, 0, 0], ["Cr", "1d", 0.5, 0.5, 0.5], ["Cl", "2e", 0, 0.5, 0.5], ["F", "1c", 0.5, 0.5, 0]], "relaxed_in": "r²SCAN+U (U = 1 eV on Cr)", "starting_structure": "a calculated one from the Alexandria database"}, "ground_state": {"method": "r²SCAN+U", "program": "dft", "energy_above_hull_meV_per_atom": 115}, "notes_on_the_results": {"notes": ["By their coarse meshes of k-points, the list's energies can be several meV off.", "Spins are opposed in all of the Cr–Cr pairs at 3.88 Å and in half at 5.13 Å. The spins form alternating (101) layers, 3.1 Å apart. The pairs that Cl or F bridges at over 140° are Cr–F–Cr at 3.88 Å (180°), all opposed; and Cr–Cl–Cr at 5.13 Å (180°), half opposed.", "This is the lowest state found from six collinear starts. The list's distances and energies, per Cr, are from rougher runs with fewer k-points, on the structure relaxed from parallel spins. With the two compared states relaxed and with the full k-points, this state lies 20 meV per Cr below parallel spins. The list leaves out further states, from +1.0 up. In the list, the states at −18.1 and 0 are metals.", "This order drops a symmetry axis through the Cr ions, whose partly filled d level can then take a filling of its orbitals that parallel spins may have missed. So its difference from parallel spins may not be a coupling of the spins, and the order is in doubt.", "In its magnetic order, a distortion strains the crystal by up to 0.8%, which is averaged out in the structure that is given.", "The electrons with a U may settle in several states, and this is the lowest that a search found in this cell."]}}